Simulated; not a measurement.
{"formula": "InGaP2", "space_group": "P-4m2", "property": "point defect", "of": {"defect": "interstitial H"}, "method": {"name": "HSE06 supercell at one k-point, with the atoms relaxed from where r²SCAN left them after a search in PBEsol, and corrected for its size, with r²SCAN's changes of energy in a larger supercell of 96 atoms", "program": "VASP 6.6.1, with our DFT code for the band gap and the permittivities, and pydefect 0.10.1 for the correction", "known_error": "Hydrogen's levels were 0.09 eV from measured ones on average in eight semiconductors; those tests had no larger supercell and no relaxation in the hybrid."}, "notes": ["Charges from +1 to −1 were calculated, in a supercell of 48 atoms whose images lie 10.6 Å apart. There, at one mean-value k-point, away from Γ, VASP relaxed 15 defect structures with PBEsol, and then, with r²SCAN, the best at each charge that the defect held. A relaxation stops, often at its first step in the second functional, once it is predicted to gain under 4 meV more in the first or 8 meV in the second, and that gain is counted. One that runs out of steps may have up to 50 meV left. The size correction (after Kumagai and Oba) uses a static permittivity of 12.2 to 12.3 by axis.", "Only its likeliest places were calculated, so a lower one may have been missed. Only the nearest neighbours are listed, so longer bonds may be left out.", "The remaining notes are on the crystal's structure and ground state.", "The gap in r²SCAN is typically 20 to 30% too narrow, by our tests."], "caution": "The crystal's structure or ground state is in some doubt; see the notes after the results.", "values": {"host_band_gap_eV": 1.76, "stable_charges": [1, -1], "transition_levels": [{"charges": "+1/-1", "above_valence_band_eV": 1.28, "below_conduction_band_eV": 0.49}]}, "structure": {"cell": {"a": 4.002, "c": 5.718}, "sites": [["In", "1a", 0, 0, 0], ["Ga", "1c", 0.5, 0.5, 0.5], ["P", "2g", 0, 0.5, 0.2714]], "relaxed_in": "r²SCAN", "starting_structure": "an ordered model of a disordered alloy, made by putting other elements into a structure from the Materials Project or the Crystallography Open Database and relaxing it with the learned potential PET-OMat"}, "ground_state": {"method": "r²SCAN", "program": "our DFT code", "energy_above_hull_meV_per_atom": 29, "magnetic_order": "none"}, "notes_on_the_results": {"notes": ["VASP then relaxed the perfect cell and three of the defect's structures in HSE06, on the same lattice. The perfect cell's atoms moved by up to 0.01 Å, which gained 0.00 eV, and the defect's structures were given the same moves beforehand. The valence-band top is the perfect cell's highest level, moved by r²SCAN's step from its k-point to the true top. The gap of 1.76 eV is HSE06's by our DFT code on r²SCAN's structure, plus the 0.01 eV by which relaxing widened it at the cell's k-point.", "With r²SCAN, VASP also relaxed the states that are stable or nearly so in a larger supercell, of 96 atoms whose images lie 14.0 Å apart, and corrected them likewise. That changed their energies by +0.01 eV at +1, +0.01 eV at 0 and +0.03 eV at −1. HSE06 wasn't run in that cell, and its energies at those charges are given the same changes.", "As the Fermi level rises through the gap, the defect's charge goes from +1 to −1. (+1/−1) lies 1.28 eV above the valence-band top and 0.49 eV below the conduction-band bottom. It takes more than one electron at once (negative U), and there the charge 0 lies 0.47 eV higher by a hydrogen-like estimate.", "Counting from the valence-band top, the study from r²SCAN's energies, in HSE06's gap of 1.75 eV on r²SCAN's structure, has (+1/−1) at 1.18 eV.", "At a charge of +1, it has 1 P at 1.42 Å. At a charge of −1, it has 1 Ga at 1.74 Å.", "The defect's own relaxation in HSE06 gained 0.01 eV at +1, 0.01 eV at 0 and 0.03 eV at −1.", "From H₂ gas at 1000 K and 1 bar, whatever else that would form, H⁺ costs 0.97 eV with the Fermi level at the valence-band top.", "The remaining notes are on the crystal's structure and ground state.", "Another structure of this formula, one from Alexandria in space group I-42d, lies 17 meV per atom below the crystal."]}, "run_times": {"this_property": ["Our DFT code, r²SCAN single point (4 atoms, 96 k-points): 8 s on 4 vCPUs (Intel Xeon Platinum 8488C).", "Our DFT code, HSE06 single point with band energies (4 atoms, 245 k-points, bands at 1 k-point): 27 s on 16 vCPUs (AMD EPYC).", "Our DFT code, r²SCAN single point with band energies (4 atoms, 245 k-points, bands at 4 k-points): 6 s on 4 vCPUs (AMD EPYC).", "Our DFT code, r²SCAN DFPT Γ-point phonons, permittivity and Born charges with their ground state (4 atoms, 256 k-points, 864-point k-mesh for the density and further k-points of its own for the field's response): 58 s on 4 vCPUs (Intel Xeon 6975P-C).", "pydefect, finite-size charge corrections, 22 runs: 2 to 3 s each on 4 vCPUs (AMD EPYC), summing to 45 s.", "Its runs, timed or not, include those on the perfect crystal, and the semilocal search for the defect's structures."]}}